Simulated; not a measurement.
{"formula": "Sr3Ac2N4", "space_group": "C2/m", "property": "plasma frequency and Fermi velocity", "method": {"name": "r²SCAN", "program": "The DFT code and BoltzTraP2 26.3.1", "known_error": "In our tests on 28 metals, its plasma frequencies missed the measured ones by 13% in the median and were mostly too high, most of all in the magnets Fe and FeSn, at 1.7 and 2.6 times the measured."}, "notes": ["BoltzTraP2 interpolated the bands from 765 irreducible k-points. The sums over the Fermi surface are at 300 K, without spin–orbit coupling. The plasma frequency is Drude's, unscreened. All electrons are taken to have one mean free path λ, which isn't calculated. Correlations that make electrons heavier are left out."], "caution": "Some of these results are doubtful; see the notes after them.", "values": {"plasma_frequency_eV": 0.89, "rms_fermi_velocity_1e5_m_per_s": 1.97, "resistivity_times_mean_free_path_1e-16_ohm_m2": 146, "lowest_plasma_frequency_eV": 0.57, "highest_plasma_frequency_eV": 1.18, "resistivity_times_mean_free_path_along_best_axis_1e-16_ohm_m2": 84.7, "resistivity_times_mean_free_path_along_worst_axis_1e-16_ohm_m2": 348}, "structure": {"cell": {"a": 12.695, "b": 3.802, "c": 9.525, "beta": 119.05}, "sites": [["Sr", "2a", 0, 0, 0], ["Sr", "4i", 0.2147, 0, 0.8302], ["Ac", "4i", 0.3993, 0, 0.6239], ["N", "4i", 0.1931, 0, 0.316], ["N", "4i", 0.4051, 0, 0.1181]], "relaxed_in": "r²SCAN", "starting_structure": "a calculated one from the Alexandria database"}, "ground_state": {"method": "r²SCAN", "program": "dft", "energy_above_hull_meV_per_atom": 49, "magnetic_order": "none"}, "notes_on_the_results": {"notes": ["The plasma frequency is 1.18 eV along b, 0.82 at 10° from the normal to the bc plane and 0.57 at 10° from c, with a root mean square of 0.89. On their own k-mesh, these sums have 0.18 states per eV and atom at the Fermi level.", "The resistivity times λ is 84.7 × 10⁻¹⁶ Ω m² along b, 171 at 3° from the normal to the bc plane and 348 at 3° from c, with a harmonic mean of 146.", "In this method it has few carriers, whose number rests on a slight overlap of the bands, so these figures are only rough.", "The remaining notes are on the crystal's structure and ground state.", "The ground state's bands, in r²SCAN, touch or overlap only slightly, and that functional can close a real gap.", "Spin–orbit coupling takes the ground state's density of states at the Fermi level from 0.18 to 0.07 per eV per atom."]}, "run_times": {"this_property": ["r²SCAN single point with band energies, 5 runs (9 atoms, 216 k-points): from 10 s (bands at 111 k-points) to 65 s (bands at 765 k-points) on 16 vCPUs, summing to 2.4 min.", "BoltzTraP2, band interpolation and Boltzmann transport, 3 runs (9 atoms, 5 bands): from 3 s (111 irreducible k-points) to 4 s (765 irreducible k-points) on 4 vCPUs (AMD EPYC), summing to 10 s.", "Together these used 40 vCPU-minutes."]}}